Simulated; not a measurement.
{"compound": "Mo(C5H4tBu)2O", "formula": "C18H26MoO", "g_per_mol": 354.4, "ligands_with_charges_guessed_from_their_bond_lengths": {"C5H4tBu": "CC(C)(C)c1cc[cH-]c1, bound by 5 C", "O": "[O-2], bound by 1 O"}, "crystal": "The start is a measured structure (at 293 K, Shin et al., 2001, doi:10.1039/b100372k; COD 7010561). As it's used here, it's in C2/c and is made of molecules, with 2 C18H26MoO in a primitive cell.", "method": "Plane-wave PAW DFT in VASP 6.6.1, at 520 eV, without spin–orbit coupling. rev-vdW-DF2 relaxed the crystal, with its cell and in its starting symmetry unless a mode at Γ proved clearly unstable, and the free molecule. r²SCAN-D4, r²SCAN+rVV10 and, in all but the dearest crystals, PBE0-D4 are single points on those structures. The compound is taken to stay this crystal and to evaporate whole: melting, other crystal forms, the loss of a ligand and decomposition weren't calculated, so a value doesn't show that it can be sublimed. Each molecule is in a cube that keeps it over 9 Å from its images, with a dipole correction. The crystal's k-mesh is 3×2×1 for its energies, in a primitive cell of 6.3×8.2×17.4 Å. PBE0's exact exchange is cut off at 7 Å in both phases. No larger or smaller molecule was tried in the vapour. Its vibrations weren't calculated, so it has no vapour pressure, and the crystal's stability is untested.", "known_errors": ["In a check against measurements, rev-vdW-DF2 met our marks for enthalpies and temperatures, but missed our mark for changes between like compounds. They're mostly halides, carbonyls, cyclopentadienyls and β-diketonates, with no amide or alkoxide. Some vibrations, single points and gases' shapes were redone after its first scores.", "On 69 measured crystals the enthalpy's mean error was 13% in rev-vdW-DF2, 13% in r²SCAN-D4, 19% in r²SCAN+rVV10 and 11% in PBE0-D4, with biases of +8%, +3%, +17% and +3%. Part of that is the measurements', as two of one compound differ by 13% on average, in the 39 that have several. In rev-vdW-DF2 the change between 92 like pairs was off by 14 kJ/mol (81% of its mean size), with the right sign in 40 of the 53 changes of 10 kJ/mol or more.", "On 29, the kelvins at which a measured pressure is reached were off by 8%, 12%, 8% and 12%, in that order of methods, and the pressures by a mean 1.0, 1.6, 1.0 and 1.7 powers of ten. For the 16 metal-organics, hypothetical packings included, log10 of the calculated pressure over the measured one averaged +1.2, +1.9, +0.1 and +2.4, and 9 M(acac)3's entropies of sublimation were 12 to 20% too high, which r²SCAN+rVV10's high enthalpies offset.", "Hypothetical packings were off by 24% in 25 enthalpies and 15% in 6 temperatures, in rev-vdW-DF2. The worst temperature, ZrBr4's, was off by -44%.", "A second DFT program, our DFT code, repeated 44 early crystals' static energies on the same structures. It differed by a mean 1.5% in r²SCAN+rVV10, but was always lower in rev-vdW-DF2: by 4 to 7% for compounds with carbon, and by up to 18% for halides.", "In small crystals, 680 eV (six tested) or finer grids (five) moved the static energies by 0.6% at most. Another 3 Å on the least vacuum and the mesh's least repeat (eleven) moved them by up to 0.3%, or 2% in SbI3. A larger cell for the vibrations moved six crystals' entropies by up to 1.6%, and their lowest optical modes by up to 7%, but in 39 whose first cell had forces of over 0.04 eV/Å it moved the entropy by up to 6%, and in 17 of those a low mode by 10 to 58%. ", "For a random 30 early molecules of over 35 atoms, a longer search of the gas's shapes, from another seed, gained at most 0.6 kJ/mol (0.3% of the static energy). "], "spin": {"net_unpaired_electrons": "0", "about": "The lowest that was found in r²SCAN, for the molecule in its starting shape. It's held in both phases, with the crystal's molecules parallel.", "others_in_kJ_per_mol_above_it": {"2": 125}}, "sublimation": [{"change": "Mo(C5H4tBu)2O, crystal → Mo(C5H4tBu)2O, gas", "static_energy_kJ_per_mol": {"rev-vdW-DF2": 125.1, "r²SCAN-D4": 109.0, "r²SCAN+rVV10": 127.6, "PBE0-D4": 106.3, "range": "21.3 kJ/mol, 18% of their mean size"}, "enthalpy_at_298_K_kJ_per_mol_guessed_as_2RT_less": {"rev-vdW-DF2": 120.2, "r²SCAN-D4": 104.0, "r²SCAN+rVV10": 122.6, "PBE0-D4": 101.4, "range": "21.2 kJ/mol, 19% of their mean size"}}], "parts_of_the_first_static_energy_kJ_per_mol": {"parting_the_rigid_molecules_in_rev-vdW-DF2": 131.9, "their_relaxing_in_the_gas_in_rev-vdW-DF2": -6.8, "the_D4_term_of_r²SCAN-D4": 70.4, "the_D4_term_of_PBE0-D4": 110.6}, "in_rev-vdW-DF2": {"mean_bonds_Å": {"measured": {"Mo–O": 1.705, "Mo–C": 2.374}, "relaxed_crystal": {"Mo–O": 1.736, "Mo–C": 2.384}, "gas": {"Mo–O": 1.727, "Mo–C": 2.386}}, "crystal": {"density_g_per_cm3": 1.457, "short_contacts_between_molecules_Å": {"O···H": 2.36, "H···H": 2.25, "O···C": 3.12}, "space_group": "C2/c", "hall_symbol": "-C 2yc", "cell_Å_and_degrees": [15.187, 6.273, 17.427, 90.0, 103.266, 90.0], "fractional_sites": "Mo 0.5000 0.6888 0.7500; O 0.5000 0.4121 0.7500; C 0.8737 0.3694 0.9677; C 0.7918 0.3601 0.8254; C 0.8480 0.0202 0.8952; C 0.8682 0.2582 0.8878; C 0.6119 0.7530 0.8664; C 0.5828 0.9617 0.8383; C 0.5364 0.6509 0.8861; C 0.9910 0.4846 0.8394; C 0.9586 0.2887 0.8662; H 0.8859 0.5419 0.9638; H 0.8099 0.3483 0.9871; H 0.9292 0.3039 0.0138; H 0.8040 0.5316 0.8186; H 0.7861 0.2831 0.7677; H 0.7266 0.3442 0.8426; H 0.8998 0.9423 0.9415; H 0.7824 0.9998 0.9112; H 0.8454 0.9373 0.8388; H 0.6801 0.6894 0.8749; H 0.6233 0.0810 0.8169; H 0.5358 0.4870 0.9063; H 0.9512 0.6256 0.8181"}, "gas": {"Mo(C5H4tBu)2O": {"search": "The learned potential OrbMol-v2 relaxed 24 shaken starts, with any groups turned, and no other isomer tried. DFT relaxed the shape that it has in the crystal's start, and the potential's lowest. The second ended lower, by 4.3 kJ/mol. One ring was then turned halfway to its next atom and it was relaxed again, which gained under 0.3 kJ/mol, if anything.", "ligand_atoms_at_bonding_distance": "Mo has 10 C and 1 O", "dipole_D": 2.51, "structure_Å": "Mo 0.431 0.031 0.641; O -0.122 1.647 0.899; C 1.712 2.019 -3.580; C -0.554 1.882 -2.510; C 1.184 3.410 -1.553; C -2.646 -1.532 -1.233; C -3.750 -2.255 0.904; C -3.446 0.188 0.399; C 0.950 2.054 -2.236; C -2.817 -1.206 0.258; C 2.715 -0.289 0.171; C 2.005 -1.215 -0.644; C 0.497 -2.149 1.817; C 0.132 -1.057 2.671; C 2.426 1.021 -0.335; C 1.167 -0.475 -1.536; C -0.465 -2.269 0.803; C -1.123 -0.567 2.184; C 1.492 0.921 -1.386; C -1.485 -1.267 0.983; H 2.796 2.133 -3.420; H 1.543 1.067 -4.108; H 1.370 2.840 -4.230; H -0.770 0.926 -3.011; H -1.126 1.922 -1.572; H -0.905 2.691 -3.171; H 2.259 3.615 -1.427; H 0.764 4.216 -2.175; H 0.700 3.436 -0.566; H -2.226 -2.539 -1.386; H -3.623 -1.500 -1.740; H -1.979 -0.800 -1.713; H -3.333 -3.269 0.803; H -3.888 -2.048 1.976; H -4.739 -2.239 0.419; H -3.669 0.426 1.451; H -2.770 0.965 0.011; H -4.394 0.231 -0.160; H 3.437 -0.528 0.948; H 2.021 -2.296 -0.545; H 1.419 -2.723 1.892; H 0.641 -0.757 3.583; H 2.796 1.947 0.097; H 0.523 -0.902 -2.301; H -0.412 -2.962 -0.035; H -1.665 0.275 2.606"}}}, "run_times": ["r²SCAN single point on a molecule, to choose its spin, in VASP, 2 runs (46 atoms): 106 to 129 s each on 16 vCPUs (AMD EPYC).", "rev-vdW-DF2 relaxation of a crystal and its cell in VASP (92 atoms): 2,335 s on 16 vCPUs (AMD EPYC).", "single points on a crystal, up to r²SCAN+rVV10, in VASP (92 atoms): 452 s on 16 vCPUs (AMD EPYC).", "single points on a crystal, up to PBE0, in VASP (92 atoms): 2,040 s on 16 vCPUs (AMD EPYC).", "rev-vdW-DF2 single point on a molecule in its crystal's shape, in VASP (46 atoms): 120 s on 16 vCPUs (AMD EPYC).", "a search of a molecule's shapes, with the learned potential OrbMol-v2 (46 atoms): 203 s on 8 vCPUs (AMD EPYC).", "rev-vdW-DF2 relaxation of a molecule in VASP, 3 runs (46 atoms): 1,567 to 2,297 s each on 16 vCPUs (AMD EPYC).", "single points on a molecule, up to r²SCAN+rVV10, in VASP (46 atoms): 563 s on 16 vCPUs (AMD EPYC).", "single points on a molecule, up to PBE0, in VASP (46 atoms): 477 s on 16 vCPUs (Intel Xeon)."]}